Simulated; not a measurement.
{"formula": "Rb4AuSb", "space_group": "C2/c", "property": "relaxed structure and formation energy", "method": {"name": "r²SCAN", "program": "our DFT code", "known_error": "On alloys and other crystals with few anions or none in our tests, it missed measured formation enthalpies by 0.05 eV per atom and volumes by 1.5% on average. Its competing phases and elements may have used any of our builds. Put on one zero, their energies agreed within 0.13 meV per atom in nine of ten, but about one magnetic run in fifty ended in another state."}, "notes": ["A learned potential took the relaxation's first steps, and DFT finished it. No distortion of lower symmetry was looked for, except any that an order of spins or orbitals brings, so the crystal may be unstable against one.", "The values with spin–orbit coupling rest on a further run, with no atom moved. All the others leave it out. In our tests on six compounds, our DFT code and VASP differed by 0.01 eV per atom on average in the coupling's effect on the formation energy.", "The hull is built from a list of measured and predicted phases of these elements, in the same method. Most of those were relaxed by a learned potential and then loosely by DFT, which in a few left the potential's cell as it was.", "In our tests the cohesive energies of 22 transition metals missed by 0.4 eV per atom on average, and a compound carries its elements' errors in proportion.", "A label such as Rb1 counts that element's sites, in the structure's order.", "The formation energy is relative to bcc Rb, fcc Au and rhombohedral Sb.", "Our list of phases has no other structure of this formula, so none was compared.", "In an intermetallic compound, boride, carbide or silicide of a transition metal, the gap in r²SCAN can be too wide as well as too narrow."], "caution": "Some of these results are doubtful; see the notes after them.", "structure": {"cell": {"a": 10.336, "b": 16.279, "c": 6.735, "beta": 109.66}, "sites": [["Rb", "8f", 0.1239, 0.1741, 0.0732], ["Rb", "8f", 0.1873, 0.4344, 0.3409], ["Au", "4e", 0, -0.0015, 0.25], ["Sb", "4e", 0, 0.6403, 0.25]], "relaxed_in": "r²SCAN", "before_relaxation": {"source": "a calculated one from the Alexandria database", "space_group": "C2/c", "cell": {"a": 11.191, "b": 16.227, "c": 7.952, "beta": 121.86}, "sites": [["Rb", "8f", 0.1258, 0.176, 0.0737], ["Rb", "8f", 0.1915, 0.4467, 0.2588], ["Au", "4e", 0, 0.0117, 0.25], ["Sb", "4e", 0, 0.6394, 0.25]]}}, "values": {"formation_energy_eV_per_atom": -0.42, "energy_above_hull_meV_per_atom": 30, "cohesive_energy_eV_per_atom": 1.91, "band_gap_eV": 0.7, "gap_is_direct": false, "least_direct_gap_eV": 0.79, "density_g_per_cm3": 4.11, "volume_Å3_per_atom": 44.47, "magnetic_order": "none", "formation_energy_with_spin_orbit_eV_per_atom": -0.404, "band_gap_with_spin_orbit_eV": 0.64, "least_direct_gap_with_spin_orbit_eV": 0.67, "dimensions_of_bonding": 3, "is_polar": false, "nearest_neighbours_Å": {"Au–Au": 3.37, "Rb–Au": 3.5, "Rb–Sb": 3.69}, "neighbours": {"Rb1": "2 Au at 3.50 and 3.52 Å, 2 Sb at 3.69 and 3.70 Å and 8 Rb at 3.95 to 4.60 Å", "Rb2": "2 Au at 3.64 Å, 8 Rb at 3.65 to 4.60 Å and 3 Sb (1 at 3.82, 1 at 3.99 and 1 at 4.05 Å)", "Au": "2 Au at 3.37 Å and 8 Rb (2 at 3.50, 2 at 3.52 and 4 at 3.64 Å)", "Sb": "10 Rb at 3.69 to 4.05 Å"}, "lowest_mixture_of_other_formulas": [{"formula": "Rb3Sb", "space_group": "P6_3/mmc", "share_of_atoms": 0.518, "formation_energy_eV_per_atom": -0.512, "structure_is_from": "the Materials Project"}, {"formula": "Rb5Au4", "space_group": "P2_1/c", "share_of_atoms": 0.333, "formation_energy_eV_per_atom": -0.299, "structure_is_by_analogy": true}, {"formula": "Rb5AuSb2", "space_group": "R-3m", "share_of_atoms": 0.148, "formation_energy_eV_per_atom": -0.578, "structure_is_from": "Alexandria"}], "energy_above_that_mixture_meV_per_atom": 30}, "notes_on_the_results": {"notes": ["With a gap as narrow as this crystal's, r²SCAN can put the wrong valley lowest, as it does in Ge.", "The crystal's relaxation moved far from the starting structure.", "No moments survive from a start with parallel spins.", "The band gap is indirect, from a point near k = (0.26, 0, 0.22) to a point near k = (0.06, 0.42, 0). The least direct gap lies at a point near k = (0.33, 0.25, 0). Here k is in the reciprocal axes of the conventional cell."]}, "run_times": {"relaxation_and_ground_state": ["The learned potential PET-MAD, first guess at the structure, which DFT may not use (12 atoms): 13 s on 4 vCPUs (AMD EPYC).", "Our DFT code, r²SCAN single point, 2 runs (12 atoms): 13 s (24 k-points) and 22 s (3×3×3 k-mesh, spin-polarised) on 4 vCPUs (Intel Xeon).", "Our DFT code, r²SCAN single point (12 atoms, 96 k-points): 15 s on 16 vCPUs (Intel Xeon).", "Our DFT code, r²SCAN relaxation, 3 runs (12 atoms): from 17 s (80 k-points, 4 steps) to 57 s (36 k-points, 10 steps) on 16 vCPUs (Intel Xeon), summing to 93 s.", "Our DFT code, r²SCAN single point with band energies, 2 runs (12 atoms, 45 k-points): 16 s (bands at 44 k-points) and 21 s (bands at 97 k-points) on 16 vCPUs (Intel Xeon).", "Our DFT code, r²SCAN+SOC single point with band energies (12 atoms, 24 k-points, bands at 14 k-points): 33 s on 16 vCPUs (Intel Xeon).", "Together these used 51 vCPU-minutes."]}}